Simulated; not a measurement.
{"formula": "MgGeAs2", "space_group": "I-42d", "property": "point defect", "of": {"defect": "Li on Mg's site"}, "method": {"name": "r²SCAN supercell at one k-point, searched from several starting structures in PBEsol, corrected for its size, and set against HSE06's band edges, with the energies of the states that are stable or nearly so from a larger supercell of 96 atoms", "program": "VASP 6.6.1, with our DFT code for the band edges and the permittivity, and pydefect 0.10.1 for the correction", "known_error": "Twenty-four acceptors' levels were 0.26 eV from measured ones on average, and mostly too deep; formation energies were 0.5 eV off for Schottky and Frenkel pairs, nearly all in halides, and a like calculation of neutral oxygen vacancies was 0.8 eV off; those tests had no larger supercell, with which 21 acceptors' error fell from 0.22 to 0.16 eV."}, "notes": ["Charges from +1 to −1 were calculated, in a supercell of 48 atoms whose images lie 10.9 Å apart. There, at one mean-value k-point, away from Γ, VASP relaxed seven defect structures with PBEsol, and then, with r²SCAN, the best at each charge that the defect held. A relaxation stops, often at its first step in the second functional, once it is predicted to gain under 4 meV more in the first or 8 meV in the second, and that gain is counted. One that runs out of steps may have up to 50 meV left. The size correction (after Kumagai and Oba) uses a static permittivity of 11.9 to 12.5 by axis.", "Only the nearest neighbours are listed, so longer bonds may be left out.", "The remaining notes are on the crystal's structure and ground state.", "The gap in r²SCAN is typically 20 to 30% too narrow, by our tests."], "caution": "Some of these results are doubtful; see the notes after them.", "values": {"host_band_gap_eV": 1.51, "stable_charges": [0, -1], "transition_levels": [{"charges": "0/-1", "above_valence_band_eV": 0.03, "below_conduction_band_eV": 1.48, "kind": "shallow acceptor"}], "formation_energy_with_fermi_level_at_valence_band_top_eV": {"0": 1.23, "-1": 1.26}, "formation_energy_with_fermi_level_in_mid_gap_eV": 0.51, "growth_for_these_energies": {"favours_the_defect": "most", "chemical_potentials_from_elements_at_0_K_eV": {"Li": -1.34, "Mg": -1.27}, "in_equilibrium_with": ["the phases into which the crystal would decompose, in its place", "solid GeAs₂ from the Materials Project", "solid GeAs from the Materials Project", "solid LiMgAs from the Materials Project"]}}, "structure": {"cell": {"a": 5.962, "c": 11.097}, "sites": [["Mg", "4a", 0, 0, 0], ["Ge", "4b", 0, 0, 0.5], ["As", "8d", 0.2752, 0.25, 0.125]], "relaxed_in": "r²SCAN", "starting_structure": "a calculated one from the Materials Project"}, "ground_state": {"method": "r²SCAN", "program": "our DFT code", "energy_above_hull_meV_per_atom": 8, "magnetic_order": "none"}, "notes_on_the_results": {"notes": ["Aligned by the mean electrostatic potential, HSE06's valence-band top lies 0.18 eV below r²SCAN's, and its conduction-band bottom 0.11 eV above r²SCAN's, whose gap is 1.21 eV with the supercell's settings. Unless it is said below, a deep level stays put while those edges move, so its depth changes by that edge's shift.", "With r²SCAN, VASP also relaxed the states that are stable or nearly so in a larger supercell, of 96 atoms whose images lie 13.8 Å apart, and corrected them likewise. That changed their energies by −0.02 eV at 0 and −0.01 eV at −1. The results include those changes, while the structures and any other state's energy are the first cell's. Counting from the valence-band top, the first cell alone gave (0/−1) shallow, about 0.03 eV from the valence-band top by a hydrogen-like model.", "The level (0/−1) is shallow: no deeper state of its hole was found by a search that began in PBEsol, and a hydrogen-like model with a calculated band mass of 0.32 free-electron masses binds it by roughly 0.03 eV.", "At a charge of −1, it has 4 As at 2.52 Å, where Mg had 4 As at 2.62 Å.", "These energies put the crystal 8 meV per atom above its competing phases of other formulas, which is within the functional's error, so it is taken as level with them, which narrows the chemical potentials' range or fixes them.", "With the Fermi level at the valence-band top, the formation energy is 1.66 eV at a charge of +1. By these runs that charge is never stable, and in a larger cell the defect may not keep it.", "With the Fermi level less than 0.25 eV below the conduction-band bottom its energy is below zero, so it would form until it had pushed the Fermi level back."]}, "run_times": {"this_property": ["Our DFT code, r²SCAN single point (8 atoms, 75 k-points): 8 s on 4 vCPUs (AMD EPYC).", "Our DFT code, HSE06 single point with band energies (8 atoms, 75 k-points, bands at 5 k-points): 66 s on 16 vCPUs (AMD EPYC).", "Our DFT code, r²SCAN single point with band energies (8 atoms, 5×5×5 k-mesh, bands at 4 k-points): 11 s on 4 vCPUs (AMD EPYC).", "Our DFT code, r²SCAN DFPT Γ-point phonons, permittivity and Born charges with their ground state (8 atoms, 147 k-points, 8×8×8 k-mesh for the density and further k-points of its own for the field's response): 7.6 min on 4 vCPUs (Intel Xeon Platinum 8259CL).", "pydefect, finite-size charge corrections, 8 runs: 2 to 3 s each on 4 vCPUs (Intel Xeon), summing to 20 s.", "Its runs, timed or not, include those on the perfect crystal, and any on an element, but not those behind its hull of competing phases."]}}